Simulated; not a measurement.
{"formula": "Rb5US5", "space_group": "C2/m", "property": "relaxed structure and formation energy", "method": {"name": "r²SCAN+rVV10", "program": "dft", "known_error": "On compounds of Pa to Cm in our tests, with or without rVV10, it missed over 50 measured formation enthalpies by 0.07 to 0.08 eV per atom and 147 volumes by 2.2% on average. Its competing phases and elements may have used any of our builds. Put on one zero, their energies agreed within 0.13 meV per atom in nine of ten, but about one magnetic run in fifty ended in another state."}, "notes": ["A learned potential took the relaxation's first steps, and DFT finished it. No distortion of lower symmetry was looked for, except any that an order of spins or orbitals brings, so the crystal may be unstable against one.", "The values with spin–orbit coupling rest on a further run, with no atom moved and the spins started along c. All the others leave it out. With Pa to Cm we haven't tested the coupling's effect on the formation energy against measurement, and it can differ much between functionals and between programs.", "The hull is built from a list of measured and predicted phases of these elements, in the same method. Most of those were relaxed by a learned potential and then loosely by DFT, which in a few left the potential's cell as it was.", "In our tests the cohesive energies of Th to Cm missed by up to 1 eV per atom.", "A label such as Rb1 counts that element's sites, in the structure's order.", "The formation energy is relative to bcc Rb, α-U and orthorhombic S₈.", "Our list of phases has no other structure of this formula, so none was compared.", "A partly filled 5f shell has several states in r²SCAN, and a calculation can end in one that is up to 0.1 eV per atom above the lowest, with another gap and another ranking of the magnetic orders.", "The moments on uranium are the spins alone, without the orbital moment, which opposes the spin and is usually as large or larger. The real moments on uranium, and their order, may be quite different, or they may vanish.", "Uranium has no stable isotope, so this crystal is radioactive.", "Its gap is called direct or indirect in the zone of the magnetic cell, which is twice as large as the crystal's primitive cell and folds its bands. r²SCAN puts the filled 5f levels of uranium too high and the empty ones too low, so the real gap may be much wider than r²SCAN's.", "With spin–orbit coupling a gap in r²SCAN+rVV10 is usually too narrow, so it needn't be nearer the real one than the gap without.", "r²SCAN+rVV10 can choose the wrong magnetic order, or give one to a crystal that really has none."], "structure": {"cell": {"a": 15.036, "b": 5.996, "c": 8.791, "beta": 111.03}, "sites": [["Rb", "2a", 0, 0, 0], ["Rb", "4i", 0.2971, 0, 0.1976], ["Rb", "4i", 0.3309, 0, 0.6745], ["U", "2c", 0, 0, 0.5], ["S", "2d", 0, 0.5, 0.5], ["S", "4i", 0.1302, 0, 0.3734], ["S", "4i", 0.1338, 0, 0.7902]], "relaxed_in": "r²SCAN+rVV10", "before_relaxation": {"source": "a calculated one from the Alexandria database", "space_group": "C2/m", "cell": {"a": 15.137, "b": 6.101, "c": 8.966, "beta": 109.28}, "sites": [["Rb", "2a", 0, 0, 0], ["Rb", "4i", 0.3049, 0, 0.1938], ["Rb", "4i", 0.3252, 0, 0.6538], ["U", "2c", 0, 0, 0.5], ["S", "2d", 0, 0.5, 0.5], ["S", "4i", 0.1262, 0, 0.3623], ["S", "4i", 0.1319, 0, 0.7776]]}}, "values": {"formation_energy_eV_per_atom": -1.441, "energy_above_hull_meV_per_atom": 59, "cohesive_energy_eV_per_atom": 3.76, "band_gap_eV": 1.3, "gap_is_direct": true, "least_direct_gap_eV": 1.3, "density_g_per_cm3": 3.71, "volume_Å3_per_atom": 33.63, "magnetic_order": "antiferromagnetic", "kind_of_order_is_decided_in_this_method": true, "net_moment_μB_per_formula_unit": 0.0, "formation_energy_with_spin_orbit_eV_per_atom": -1.449, "band_gap_with_spin_orbit_eV": 1.05, "dimensions_of_bonding": 3, "is_polar": false, "nearest_neighbours_Å": {"U–S": 2.58, "Rb–S": 3.11}, "neighbours": {"Rb1": "4 S (2 at 3.16 and 2 at 3.18 Å) [RbS₄ square, angles 72 to 108°]", "Rb2": "5 S at 3.16 to 3.54 Å [distorted RbS₅ square pyramid]", "Rb3": "5 S at 3.11 to 3.46 Å", "U": "6 S (2 at 2.58, 2 at 2.62 and 2 at 3.00 Å) [US₆ octahedron, uneven bonds]", "S1": "2 U at 3.00 Å and 4 Rb (2 at 3.25 and 2 at 3.41 Å)", "S2 and S3": "1 U at 2.58 to 2.62 Å and 5 Rb at 3.11 to 3.54 Å"}, "shortest_distances_of_other_pairs_Å": {"Rb–Rb": 3.94}, "lowest_mixture_of_other_formulas": [{"formula": "Rb3US4", "space_group": "P2/c", "share_of_atoms": 0.727, "formation_energy_eV_per_atom": -1.603, "structure_is_from": "Alexandria"}, {"formula": "Rb2S", "space_group": "Fm-3m", "share_of_atoms": 0.273, "formation_energy_eV_per_atom": -1.227, "structure_is_from": "the Materials Project"}], "energy_above_that_mixture_meV_per_atom": 59}, "notes_on_the_results": {"notes": ["Through its 6 S, U shares corners with 2 U (U–S–U 180°). That count leaves out Rb."]}, "run_times": {"relaxation_and_ground_state": ["The learned potential PET-OMat, first guess at the structure, which DFT may not use (11 atoms): 14 s on 4 vCPUs (AMD EPYC).", "r²SCAN+rVV10 single point, 7 runs (11 atoms): from 8 s (24 k-points, light settings) to 21 s (30 k-points, spin-polarised) on 4 vCPUs (Intel Xeon), summing to 1.7 min.", "r²SCAN+rVV10 single point, 8 runs (spin-polarised): from 9 s (22 atoms, 15 k-points, light settings) to 74 s (22 atoms, 60 k-points) on 16 vCPUs (Intel Xeon), summing to 3.0 min.", "r²SCAN+rVV10 relaxation (11 atoms, 30 k-points, spin-polarised, 9 steps): 2.6 min on 16 vCPUs (Intel Xeon).", "r²SCAN+rVV10 single point with band energies, 3 runs (22 atoms, spin-polarised): from 18 s (12 k-points, bands at 10 k-points) to 98 s (60 k-points, bands at 70 k-points) on 16 vCPUs (Intel Xeon), summing to 3.0 min.", "r²SCAN+rVV10+SOC single point with band energies, 2 runs (22 atoms, 12 k-points): 62 s (bands at 10 k-points) and 75 s (with a search for the band edges over many further k-points) on 16 vCPUs (Intel Xeon).", "Together these used 3.0 vCPU-hours."]}}